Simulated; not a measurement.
{"formula": "SmTiGe", "space_group": "P4/nmm", "property": "optical response and colour of a metal", "method": {"name": "r²SCAN", "program": "our DFT code", "known_error": "In our tests on 21 metals, its reflectance near 633 nm missed the measured one by 4 percentage points in the median, but by 19 to 28 in copper, TiN and AuAl₂, and in an earlier test by 38 in VN."}, "notes": ["The spectrum is that of independent particles, without local fields or spin–orbit coupling. The free electrons' damping isn't calculated, but taken as 0.1 eV. The transitions between bands are smeared by 0.1 eV, and their lifetimes, which would smooth peaks and dips, are left out.", "A reflectance is a flat surface's at normal incidence, and the colour is that of its mirror reflection in daylight. They and ε are means over polarisations. The film is free-standing and has that mean ε, and the sunlight is AM1.5G. The sphere is far smaller than the wavelength, and a value for a range is a mean over photon energy.", "These are the figures of the magnetic order that is given, and can change much with that order. The plasma energy and colour can be far off if the moments are false. The 4f electrons of Sm are held in the core, so every transition from or to them is missing.", "The lowest plasmon is taken as the first energy at which ε₁ rises through zero with an ε₂ under 2, or under 5 if that zero is sharp. The strongest peak of energy loss can lie far higher. Over 8 eV ε₁ often grazes zero, so the plasmon can be many eV wide, and another zero could have counted. Its energy hasn't been tested against measurement.", "The remaining notes are on the crystal's structure and ground state.", "A real form can lie above another if it is made at high pressure or temperature. DFT can also misrank two forms, as r²SCAN puts rutile above anatase, and hcp Co above bcc.", "Sm is calculated as trivalent, with its 4f electrons held in the core, so their moment and levels are left out. Its PAW file is pslibrary's, regenerated with an added f projector that was set by agreement with VASP.", "r²SCAN can give a metal moments that are too large, or that the real one lacks, and can choose the wrong order."], "caution": "The crystal's structure or ground state is in some doubt; see the notes after the results.", "values": {"unscreened_plasma_energy_of_free_electrons_eV": 2.64, "least_unscreened_plasma_energy_over_polarisations_eV": 1.53, "polarisation_of_plasmon_and_onset": "across c", "lowest_plasmon_eV": 15.17, "interband_onset_eV": null, "reflectance_percent": {"450 nm": 46, "550 nm": 46, "633 nm": 46, "650 nm": 45}, "permittivity_at_633_nm": {"ε1": 11, "ε2": 17}, "interband_ε2": {"0.5 eV": 14, "0.75 eV": 24, "1 eV": 23, "1.25 eV": 15, "1.5 eV": 13, "2 eV": 18, "3 eV": 11, "5 eV": 8.9}, "colour_CIELAB": {"L*": 74, "a*": -2, "b*": 0, "C*": 2}, "sunlight_absorbed_by_an_opaque_piece_percent": 54, "daylight_through_a_10_nm_film_percent": 24, "width_of_hyperbolic_range_eV": 0.0, "absorption_of_a_small_sphere_in_water_um2_per_um3": {"400 to 700 nm": 14, "700 to 1350 nm": 5.8}, "mean_interband_ε2_from_800_to_2500_nm": 18}, "structure": {"origin_choice": 2, "cell": {"a": 4.078, "c": 7.938}, "sites": [["Sm", "2c", 0.25, 0.25, 0.3498], ["Ti", "2a", 0.75, 0.25, 0], ["Ge", "2c", 0.25, 0.25, 0.7703]], "relaxed_in": "r²SCAN", "starting_structure": "a calculated one from the Materials Project"}, "ground_state": {"method": "r²SCAN", "program": "our DFT code", "energy_above_hull_meV_per_atom": 8, "magnetic_order_without_4f_moments": "ferromagnetic"}, "notes_on_the_results": {"notes": ["The free electrons' plasma energy is 2.64 eV (3.0 across c and 1.5 along c). The plasmon is given for light polarised across c, where the crystal conducts best. That polarisation's ε₁ first rises through zero at 0.58 eV, but with an ε₂ of 18 that is too damped to count as a plasmon. The lowest zero that is sharp, or has little loss, is the plasmon at 15.17 eV.", "Up to 8 eV, the mean ε₂ of the transitions between bands has local peaks of 26 at 0.9 eV, 20 at 2.4 eV and 9.1 at 6.7 eV. For light polarised across c, the ε₂ of the transitions between bands is already over 1 at 0.3 eV, the lowest energy that is looked at, so no onset is given. A clear window, in which it stays under 1 just above the plasmon, is looked for only where the plasmon lies under 5 eV.", "At 633 nm, depending on the polarisation, it reflects 48% across c and 43% along c, a contrast of 5 points.", "The absorption of a small sphere of it in water has no strong, clear peak between 0.5 and 5 eV, but rises to 52 μm² per μm³ by 5 eV. The sphere's plasmon needs ε₁ near −3.5 and a small ε₂.", "From 4.09 eV to 5.93 eV, ε₁ is negative for one polarisation and positive for another, and that is the widest of several such stretches. But to count as hyperbolic it has to be larger in size than ε₂ in both, and no such range is 0.05 eV wide. Within that stretch it comes nearest at 5.08 eV, where ε is −0.50 + 7.9i across c and 1.3 + 10i along c.", "The remaining notes are on the crystal's structure and ground state.", "The crystal lies 8 meV per atom above another structure of this formula, a measured one (COD 1521590) in space group I4/mmm.", "A non-collinear magnetic order, of which none was calculated, is likely to be lower."]}, "run_times": {"this_property": ["Our DFT code, r²SCAN single point with independent-particle optics (6 atoms, 720 k-points, 58 empty bands, spin-polarised): 23 min on 4 vCPUs (AMD EPYC)."]}}